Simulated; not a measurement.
{"formula": "Ba2IrIn6", "space_group": "P-3m1", "property": "plasma frequency and Fermi velocity", "method": {"name": "r²SCAN", "program": "The DFT code and BoltzTraP2 26.3.1", "known_error": "In our tests on 28 metals, its plasma frequencies missed the measured ones by 13% in the median and were mostly too high, most of all in the magnets Fe and FeSn, at 1.7 and 2.6 times the measured."}, "notes": ["BoltzTraP2 interpolated the bands from 680 irreducible k-points. The sums over the Fermi surface are at 300 K, without spin–orbit coupling. The plasma frequency is Drude's, unscreened. All electrons are taken to have one mean free path λ, which isn't calculated. Correlations that make electrons heavier are left out."], "values": {"plasma_frequency_eV": 3.22, "rms_fermi_velocity_1e5_m_per_s": 4.58, "resistivity_times_mean_free_path_1e-16_ohm_m2": 24.0, "lowest_plasma_frequency_eV": 3.16, "highest_plasma_frequency_eV": 3.34, "resistivity_times_mean_free_path_along_best_axis_1e-16_ohm_m2": 20.9, "resistivity_times_mean_free_path_along_worst_axis_1e-16_ohm_m2": 25.9}, "structure": {"cell": {"a": 6.939, "c": 6.087}, "sites": [["Ba", "2d", "1/3", "2/3", 0.2015], ["Ir", "1a", 0, 0, 0], ["In", "6i", 0.1645, 0.8355, 0.6964]], "relaxed_in": "r²SCAN", "starting_structure": "a calculated one from the Alexandria database"}, "ground_state": {"method": "r²SCAN", "program": "dft", "energy_above_hull_meV_per_atom": 89, "magnetic_order": "none"}, "notes_on_the_results": {"notes": ["The plasma frequency is 3.16 eV in the ab plane and 3.34 along c, with a root mean square of 3.22. On their own k-mesh, these sums have 0.53 states per eV and atom at the Fermi level.", "The resistivity times λ is 25.9 × 10⁻¹⁶ Ω m² in the ab plane and 20.9 along c, with a harmonic mean of 24.0."]}, "run_times": {"this_property": ["r²SCAN single point with band energies (9 atoms, 180 k-points, bands at 51 k-points): 13 s on 4 vCPUs (AMD EPYC).", "r²SCAN single point with band energies, 6 runs (9 atoms, 180 k-points): from 10 s (bands at 320 k-points) to 22 s (bands at 680 k-points) on 16 vCPUs, summing to 88 s.", "BoltzTraP2, band interpolation and Boltzmann transport, 4 runs (9 atoms, 5 bands): from 3 s (100 irreducible k-points) to 7 s (680 irreducible k-points) on 4 vCPUs (AMD EPYC), summing to 19 s.", "Together these used 26 vCPU-minutes."]}}